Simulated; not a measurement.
{"formula": "C10H12MnO4P", "space_group": "P-1", "property": "orbital make-up of the electronic states", "method": {"name": "r²SCAN+rVV10, with Löwdin's projections of the states", "program": "our DFT code", "known_error": "In our tests on 61 crystals, our DFT code and VASP agreed within 0.05 eV on a centre and 1 point on a share nine times in ten, but another choice of orbitals often changes a share by 10 to 60% of itself, and typically moves a centre by 0.1 eV, or by 0.3 for an early metal's d and 0.7 for a metal's p."}, "notes": ["Our DFT code projects the states on free atoms' orbitals, made orthogonal by Löwdin's method, and our own script averages over energy, so counts and shares are approximate.", "A shell's centre is the mean energy of the middle 80% of its filled states, over all its element's atoms, and its marks are the means around their 10% and 90% points. Its count includes its share of the bonds, so a formally empty shell has one too.", "What a shell has below the lowest energy that is counted, as in the 2s bands of N, O and F, is left out, so its count can be short.", "Energies are from the valence-band top, and states are counted down to −12 eV. A shell may have gaps between its marks, so its centre is a mean and needn't be a level. Weight in a distant band can pull a mark far out, and the centre too.", "The shares of the highest filled and the lowest empty state are means over any states that are degenerate with them. Those within 0.3 eV can differ, since a flatter band nearby can outweigh that state.", "The rest of the states lies in shells that aren't named, such as most elements' outer s, or in no orbital, as between the atoms. Most metals' empty p shells aren't projected on, so their neighbours' counts and shares take in part of that weight.", "The remaining notes are on the crystal's structure and ground state.", "In a crystal of molecules, the gap in r²SCAN+rVV10 was typically 35 to 45% narrower than by G₀W₀ in our tests."], "structure": {"cell": {"a": 8.307, "b": 8.361, "c": 9.504, "alpha": 103.31, "beta": 114.25, "gamma": 102.96}, "sites": [["Mn", "2i", 0.084, 0.404, 0.1624], ["H", "2i", 0.1157, 0.7978, 0.2253], ["H", "2i", 0.1003, 0.8265, 0.5768], ["H", "2i", 0.1599, 0.0903, 0.4961], ["H", "2i", 0.2236, 0.1519, 0.707], ["H", "2i", 0.266, 0.8375, 0.5064], ["H", "2i", 0.3065, 0.9943, 0.0749], ["H", "2i", 0.3633, 0.9634, 0.8691], ["H", "2i", 0.3816, 0.0518, 0.2871], ["H", "2i", 0.3804, 0.7699, 0.7643], ["H", "2i", 0.414, 0.7375, 0.0756], ["H", "2i", 0.4685, 0.337, 0.6724], ["H", "2i", 0.491, 0.1509, 0.5621], ["C", "2i", 0.0195, 0.1857, 0.166], ["C", "2i", 0.0839, 0.529, 0.7844], ["C", "2i", 0.2494, 0.3651, 0.0904], ["C", "2i", 0.2557, 0.4945, 0.3794], ["C", "2i", 0.2433, 0.9029, 0.607], ["C", "2i", 0.2603, 0.0906, 0.6151], ["C", "2i", 0.3906, 0.8002, 0.1769], ["C", "2i", 0.39, 0.9035, 0.7694], ["C", "2i", 0.4107, 0.9905, 0.1893], ["C", "2i", 0.4607, 0.2024, 0.6619], ["P", "2i", 0.1439, 0.673, 0.1177], ["O", "2i", 0.0126, 0.9527, 0.827], ["O", "2i", 0.1833, 0.4776, 0.7478], ["O", "2i", 0.3526, 0.3416, 0.044], ["O", "2i", 0.356, 0.549, 0.5199]], "relaxed_in": "r²SCAN+rVV10", "starting_structure": "a measured one from the Crystallography Open Database"}, "values": {"filled_shells": {"Mn 3d": {"electrons_per_atom": 6.0, "centre_eV": -1.71, "lower_mark_eV": -6.0, "upper_mark_eV": -0.2}, "H 1s": {"electrons_per_atom": 0.7, "centre_eV": -4.73, "lower_mark_eV": -9.6, "upper_mark_eV": -1.9}, "C 2p": {"electrons_per_atom": 2.7, "centre_eV": -4.79, "lower_mark_eV": -8.3, "upper_mark_eV": -1.7}, "P 3p": {"electrons_per_atom": 3.2, "centre_eV": -2.9, "lower_mark_eV": -7.1, "upper_mark_eV": -0.9}, "O 2p": {"electrons_per_atom": 4.4, "centre_eV": -6.19, "lower_mark_eV": -8.8, "upper_mark_eV": -3.2}}, "shares_within_0.3_eV_of_the_valence_band_top_percent": {"Mn 3d": 62, "P 3p": 15, "O 2p": 9, "C 2p": 8, "the rest": 6}, "shares_within_0.3_eV_of_the_conduction_band_bottom_percent": {"C 2p": 37, "Mn 3d": 19, "O 2p": 15, "P 3p": 10, "H 1s": 1, "the rest": 17}, "shares_of_the_highest_filled_state_percent": {"Mn 3d": 62, "P 3p": 15, "O 2p": 9, "C 2p": 8, "the rest": 6}, "shares_of_the_lowest_empty_state_percent": {"C 2p": 34, "Mn 3d": 21, "O 2p": 15, "P 3p": 10, "H 1s": 2, "the rest": 19}}, "ground_state": {"method": "r²SCAN+rVV10", "program": "our DFT code", "energy_above_hull_meV_per_atom": 284, "magnetic_order": "none"}, "notes_on_the_results": {"notes": ["The remaining notes are on the crystal's structure and ground state.", "Its volume ends 9% smaller than in the measured structure from which it began. The calculation leaves out thermal and zero-point expansion."]}, "run_times": {"this_property": ["Our DFT code, r²SCAN+rVV10 single point with density of states (56 atoms, 48 k-points, 448-point k-mesh for the density of states): 2.8 min on 16 vCPUs (AMD EPYC)."]}}